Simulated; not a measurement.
{"step": "Zr(CH3O)(MeCp)2* → Zr(MeCp)2* + CH3O*", "abbreviations": {"MeCp": "methylcyclopentadienyl, C6H7"}, "face": "D0₂₃-ZrAl₃(110)", "about": "Part of a network of reactions for the thermal atomic layer deposition of ZrAl3 on itself. The slab was cut from the crystal at rev-vdW-DF2's lattice (a = 4.007, c = 17.296 Å), and is 8.6 Å thick, with its lowest 57% of atoms held and Al outermost. In rev-vdW-DF2 it had the lowest surface energy of 26 endings of 5 low-index faces that aren't polar, each in its smallest cell, at chemical potentials midway between those of the film's equilibria with its two neighbouring solids. In rev-vdW-DF2's tests of this slab with Cl, CO and an adatom, a finer k-mesh than the energies' moved an energy of adsorption by up to 0.03 eV (1.9%), a wider cell (where the site was the same) by 0.01 eV (0.7%), and more held layers by 0.05 eV (3.6%), where the percentages are of those energies' mean size. The film is taken to be this form of the crystal, though it may grow in another, or be amorphous.", "method": "Plane-wave PAW DFT in our DFT code. rev-vdW-DF2 made the structures and vibrations, from starts that learned potentials proposed, and r²SCAN+rVV10, optB88-vdW and RPBE are single points on those structures. optB88-vdW is close kin to rev-vdW-DF2, so their agreement shows little, and RPBE has no dispersion, so it binds large fragments too weakly. A star marks what is adsorbed. Each fragment is alone in its cell on a clean face, where a film that grows is crowded and rough. Energies are electronic, with no zero-point energy unless they say so. The slab is Al110Zr30, with its lowest 80 atoms held, in a cell of 2.45 nm² by 27.5 Å, with a dipole correction. Its k-mesh is 2×2 shifted for structures and 2×2 shifted for energies, which are extrapolated from a Gaussian smearing of 0.2 eV. Each energy had a search for lower electronic states. rev-vdW-DF2's also tested for a magnet, and the other methods have spin only where it found one. Wavenumbers are with the slab held still, so by the reduced mass the stretch of a bond to one of its atoms is too low, by up to about half where that atom is much the lighter. Reactants and products are each at their lowest found, and apart, from runs that aren't among those timed here. Atoms count as bonded within 1.22 times the sum of their covalent radii plus 0.1 Å, and hollows of different stacking aren't told apart.", "search": "The learned potential PET-MAD began 18 scans and 40 guesses with the bonds half made, and refined the lowest, which it also tried at 24 other places. Another learned potential climbed from 32 copies of the lowest tops. A second search began from a low pose of Zr(CH3O)(MeCp)2* that DFT had relaxed, and DFT also tried pulling that apart. DFT tried 3 of the lowest paths, and a lower one may exist. Moves between sites and conformers are taken to be faster than the step. One calculator jumped between all these structures, which is the likely cause of any warning on its trajectory's energy.", "known_errors": ["Against 15 barriers of small molecules on Ru, Rh, Ir and NiAl, derived from measurements (three are those of functionals that match molecular beams, one of them RPBE), the mean absolute error was 0.41 eV (46% of the mean size) in rev-vdW-DF2, 0.50 (55%) in r²SCAN+rVV10, 0.35 (39%) in optB88-vdW and 0.16 (18%) in RPBE. On average rev-vdW-DF2 put the 7 from the gas 0.56 eV (77%) too low, the 5 splittings on the surface 0.29 eV (31%) too low and the 3 recombinations 0.28 eV (22%) too high. In rev-vdW-DF2, 29 differences between them of over 0.2 eV (0.87 on average) were 58% off, and 86% had the right sign. So rev-vdW-DF2 missed our pass mark (0.2 eV and 25%, with differences under 50% off and 85% right in sign). RPBE met it. Trends between faces are barely tested. No measured case had a halogen, a precursor or a large ligand, or was on Mo or a silicide.", "In all 26 whole reactions that were checked against tabulated enthalpies (of metal halides, carbonyls and RuO₄), all four methods put the way from the gaseous precursor to the film too far uphill, by a mean 1.6 to 1.9 eV a molecule (47% to 57% of the mean size). Their spread doesn't show this error, and how it's shared among the steps is unknown.", "A random 162 steps were searched again on PET-MAD alone, about three times as hard and from another seed. In rev-vdW-DF2 its top was over 0.1 eV lower (about 14% of a typical barrier) in 24, and that much higher in 11. Only 10 of the lower ones were converged saddles that lead to the products, and those were at most 0.5 eV lower.", "As a test of the program alone, VASP made r²SCAN+rVV10 single points on the same structures for 1099 steps of smaller fragments without spin. Its barriers differed from our DFT code's by a mean 0.004 eV (0.6% of their mean size), and by at most 0.03."], "outcome": "The top is a saddle that was converged on DFT's forces, with a negative curvature along its mode. DFT relaxations from its two sides gave the structures before and after it. Those could stop at 0.05 eV/Å, so either may be a shelf and no true minimum.", "top_above_the_reactants_eV": {"rev-vdW-DF2": 1.25, "r²SCAN+rVV10": 1.32, "optB88-vdW": 1.35, "RPBE": 1.55, "range": "0.30 eV, 22% of their mean size (0.10 eV without RPBE)"}, "reaction_energy_eV": {"rev-vdW-DF2": 0.06, "r²SCAN+rVV10": 0.01, "optB88-vdW": 0.21, "RPBE": 0.22, "range": "0.21 eV, 168% of their mean size (0.20 eV without RPBE)", "signs": "too near zero to tell"}, "rates": {"about": "By transition-state theory, at kT/h over the highest in free energy of the top and the two sides, with no tunnelling, diffusion or count of equivalent paths. Where two fragments meet, a constant is per site, and is to be multiplied by both coverages. The adsorbate's atoms vibrate harmonically on a rigid slab, with imaginary modes and those under 50 cm⁻¹ raised to that, which understates the entropy of what is loosely bound.", "°C": [200, 300, 400], "forward": {"rev-vdW-DF2_zero_point_change_to_the_top_eV": -0.11, "rev-vdW-DF2_prefactor_over_the_top_at_300_°C_per_s": "2.1e+13", "log10_rate_constant_per_s": {"rev-vdW-DF2": [1.1, 3.3, 4.9], "r²SCAN+rVV10": [0.3, 2.7, 4.3], "optB88-vdW": [0.0, 2.4, 4.1], "RPBE": [-2.1, 0.7, 2.6], "range": [3.2, 2.6, 2.3], "range_without_RPBE": [1.1, 0.9, 0.8]}}, "backward": {"rev-vdW-DF2_zero_point_change_to_the_top_eV": -0.04, "rev-vdW-DF2_prefactor_over_the_top_at_300_°C_per_s": "1.2e+13", "log10_rate_constant_per_s": {"rev-vdW-DF2": [0.8, 3.0, 4.5], "r²SCAN+rVV10": [-0.5, 1.9, 3.6], "optB88-vdW": [1.3, 3.4, 4.8], "RPBE": [-0.7, 1.7, 3.4], "range": [2.0, 1.7, 1.4], "range_without_RPBE": [1.8, 1.5, 1.2]}}}, "in_rev-vdW-DF2": {"apart": {"Zr(CH3O)(MeCp)2*": "Zr to 2 Al; O to 1 Al", "Zr(MeCp)2*": "Zr to 5 Al; C to 1 Al", "CH3O*": "O to 2 Al"}, "along_the_path": {"before": {"eV_against_the_top_on_the_structures_mesh": -0.38, "parting_Zr1–O32_Å": 2.19, "bonded": "Zr to 4 Al and 1 Zr; C to 1 Al; O to 1 Al"}, "top": {"eV_against_the_top_on_the_structures_mesh": 0.0, "parting_Zr1–O32_Å": 3.46, "bonded": "Zr to 4 Al and 1 Zr; C to 1 Al; O to 1 Al"}, "after": {"eV_against_the_top_on_the_structures_mesh": -0.65, "parting_Zr1–O32_Å": 4.03, "bonded": "Zr to 4 Al and 1 Zr; C to 1 Al; O to 2 Al"}}, "at_the_top": {"bonds_to_the_slab_Å": {"Zr1–Al(s)": [2.79, 3.03, 3.17, 3.28], "Zr1–Zr(s)": [3.04], "C26–Al(s)": [2.27], "O32–Al(s)": [1.78]}, "own_bonds_Å": {"Zr1–C6": 2.55, "C2–C6": 1.5, "Zr1–C7": 2.49, "C6–C7": 1.42, "Zr1–C9": 2.5, "C7–C9": 1.43, "Zr1–C11": 2.53, "C9–C11": 1.41, "Zr1–C13": 2.55, "C6–C13": 1.43, "C11–C13": 1.43, "C15–C19": 1.49, "Zr1–C20": 2.64, "C19–C20": 1.42, "Zr1–C22": 2.65, "C20–C22": 1.44, "C22–C24": 1.39, "C19–C26": 1.44, "C24–C26": 1.43, "C28–O32": 1.41}, "bader_charge_e": -0.96, "bader_charges_e": {"Zr1": 1.25, "C2": 0.04, "C6": -0.12, "C7": -0.17, "C9": -0.14, "C11": -0.14, "C13": -0.26, "C15": 0.02, "C19": -0.09, "C20": -0.31, "C22": -0.17, "C24": -0.06, "C26": -0.37, "C28": 0.52, "O32": -1.36}, "work_function_eV": {"clean": 4.21, "with_it": 3.76}, "d_band_centre_of_the_bonded_atoms_when_clean_eV": 1.24, "largest_move_of_a_slab_atom_Å": 0.27, "wavenumbers_cm-1": "64i 35 45 56 61 65 88 90 99 103 111 122 136 146 150 168 175 195 206 208 257 281 295 317 323 338 445 568 572 584 591 600 619 621 696 749 778 808 819 828 835 848 879 922 926 963 963 989 1003 1011 1014 1023 1031 1047 1060 1105 1133 1146 1202 1205 1219 1222 1316 1326 1356 1367 1376 1379 1391 1395 1415 1423 1424 1433 1434 1439 1439 1451 1464 2850 2904 2915 2916 2921 2962 2975 2982 3000 3009 3011 3044 3081 3116 3118 3135 3148", "structure_Å": "Zr1 0.00 0.00 1.48; C2 1.98 2.50 3.30; H3 1.94 3.23 4.12; H4 2.29 3.03 2.39; H5 2.77 1.77 3.55; C6 0.65 1.84 3.13; C7 0.13 0.73 3.86; H8 0.70 0.13 4.57; C9 -1.26 0.58 3.56; H10 -1.93 -0.19 3.96; C11 -1.62 1.57 2.63; H12 -2.60 1.71 2.19; C13 -0.45 2.35 2.36; H14 -0.43 3.32 1.86; C15 -0.69 -4.82 2.65; H16 -0.54 -5.72 2.03; H17 -0.66 -5.15 3.71; H18 -1.69 -4.42 2.45; C19 0.38 -3.81 2.41; C20 0.25 -2.40 2.56; H21 -0.69 -1.95 2.91; C22 1.57 -1.83 2.59; H23 1.87 -0.79 2.76; C24 2.50 -2.86 2.41; H25 3.58 -2.74 2.37; C26 1.78 -4.10 2.29; H27 2.20 -5.09 2.47; C28 -3.92 -2.18 2.64; H29 -3.90 -3.19 2.19; H30 -4.98 -1.88 2.76; H31 -3.48 -2.25 3.66; O32 -3.21 -1.23 1.88; Zr(s) -0.46 -0.26 -1.50; Al(s) -2.68 -1.37 0.19; Al(s) -0.34 -2.77 -0.01; Al(s) -0.46 2.38 -0.34; Al(s) 2.10 0.95 -0.10; Al(s) 2.15 -4.26 0.05"}}, "notes": ["Whatever has over nine atoms other than H is in a wider cell than the rest. Each energy is taken against its own cell's clean slab."], "run_times": ["a search for a fragment's poses with the learned potential PET-MAD (172 atoms): 2,653 s on 16 vCPUs (Intel Xeon).", "a search for a step's saddles with the learned potential PET-MAD, 2 runs (172 atoms): 3,196 to 3,251 s each on 16 vCPUs (AMD EPYC, Intel Xeon).", "rev-vdW-DF2 search for a saddle and its ends in our DFT code, with the learned potential PET-MAD choosing the steps, 3 runs (172 atoms): 2,021 to 5,239 s each on 16 vCPUs (AMD EPYC, Intel Xeon).", "rev-vdW-DF2 relaxation of a slab in our DFT code (140 atoms): 65 s on 16 vCPUs (AMD EPYC).", "rev-vdW-DF2 single point on a slab in our DFT code, with a search for lower electronic states, 3 runs (140 to 172 atoms): 54 to 381 s each on 16 vCPUs (AMD EPYC).", "r²SCAN+rVV10 single point on a slab in our DFT code, with a search for lower electronic states, 2 runs (140 to 172 atoms): 318 to 369 s each on 16 vCPUs (Intel Xeon).", "optB88-vdW single point on a slab in our DFT code, with a search for lower electronic states, 2 runs (140 to 172 atoms): 77 to 87 s each on 16 vCPUs (AMD EPYC, Intel Xeon).", "RPBE single point on a slab in our DFT code, with a search for lower electronic states, 2 runs (140 to 172 atoms): 33 to 83 s each on 16 vCPUs (AMD EPYC).", "searches for saddles and their ends with a learned potential, and not DFT (172 atoms): 20 s on one shared H100.", "rev-vdW-DF2 force constants of an adsorbate by finite differences in our DFT code, 6 runs (172 atoms): 1,199 to 4,279 s each on 16 vCPUs (AMD EPYC, Intel Xeon)."]}